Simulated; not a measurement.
{"title": "The resistivity that dilute S adds to Ru", "method": "Plane-wave PAW DFT in our DFT code, at 570 eV with a Fermi–Dirac smearing of 0.1 eV. In a small cell of 72 sites, r²SCAN relaxed each defect from one or more shaken starts with no symmetry, and the lowest end was searched for lower electronic and magnetic states in each functional but LAK, which is run without spin, and only where r²SCAN finds no moment. A moment that gains under 0.01 eV is dropped. That form, and up to two within 0.2 eV of it, were then relaxed with their symmetry held in a large cell of 216 sites at the crystal's own lattice, which chose between them. The resistivity is that of a lone defect in the infinite metal, to all orders in the large cell's self-consistent potential (on 3×3×3 k-points), and is averaged over its equivalent sites and orientations. One at.% is one defect for each 100 of the crystal's atoms. PBEsol, RPBE and LAK take the same structure, scaled to their own volume of the crystal. It's the cold, dilute limit, with no phonons, clusters or Kondo effect, and with no spin–orbit coupling unless that is named.", "our tests": "In our r²SCAN tests on about ten symmetric defects in six good metals, a denser mesh or a smearing of 0.04 eV changed the resistivity by at most 2%, and a cell of half the size by at most 4% (or 5% for one very weak scatterer). On 28 impurities' places, about twice as many fresh starts of the same kinds found nothing lower by more than about 0.01 eV, but other kinds of start often did. The functionals' spread is no bound on the error. Every guest between the sites also had a separate search, which began with it in a host atom's place. That found a lower form for about one in twelve, all in compounds, and their records give that form or tell of it. About half of all the guests between the sites also had a wider search in VASP, which led to a form lower than ours for about 4% of them, so some of the rest probably have one too. Where H, B, C, N, O, F, P, S, Cl or Ar stands for a host atom, it was also searched from farther off that site. That found a lower form or pair at about one site in five, as their records say. Other guests had that search only in a few roomy hosts. About 600 of the searched sites also had a wider search in VASP, which led to a still lower form or pair at about 4% of them, so some of the rest probably have one too.", "lab check": "This method passed its lab check on elemental metals. The main method differed from the measured residual resistivities of 67 solutes and vacancies, in 12 elemental metals, by 30% on average, where our limit for passing is 35%. The 6 vacancies were off by a factor of 1.6 on average (5 too high), and the 12 solutes in cobalt by a factor of 1.6 on average (11 too low). The worst was a magnetic solute, too low by a factor of 4.9 in r²SCAN, but within a quarter in three other functionals. The main method differed from 6 less certain values, among them Ru's only two, by a factor of 2.3 on average. We found no measurement for Rh, Ir or a compound.", "host": {"formula": "Ru", "structure": "hcp", "space group": "P6_3/mmc (194)", "a, b and c in r²SCAN, Å": [2.705, 2.705, 4.264]}, "defects": [{"defect": "S between the sites", "the added resistivity in the dilute limit, in µΩ·cm per at.%, as a mean over directions": {"r²SCAN": 7.93, "PBEsol": 7.87, "RPBE": 8.04, "LAK": 8.28}, "the methods' range, as % of their mean": 5, "that resistivity along each axis, in r²SCAN": {"a": 8.69, "c": 6.42}, "that resistivity from the small cell, in r²SCAN": {"relaxed": 7.99}, "the relaxed defect, in r²SCAN": {"nearest atoms' distances from it, Å (and those of their sites in the perfect crystal)": ["6 Ru at 2.13 (1.89)"], "largest move of a host atom, Å": 0.24, "swelling of the crystal at a fixed number of sites, Å³, from the stress": 18.9, "Bader charge, e": -0.53}, "search": {"starts": 4, "of which ended in this form": 3, "next lowest ends, in r²SCAN": [{"eV higher, in the small cell": 0.6, "nearest atoms": {"Ru": 4}, "shortest distance, Å": 2.04}]}}, {"defect": "S on the Ru site", "the added resistivity in the dilute limit, in µΩ·cm per at.%, as a mean over directions": {"r²SCAN": 9.45, "PBEsol": 9.49, "RPBE": 9.63, "LAK": 9.61}, "the methods' range, as % of their mean": 2, "that resistivity along each axis, in r²SCAN": {"a": 10.0, "c": 8.34}, "that resistivity from the small cell, in r²SCAN": {"relaxed": 9.38, "with the host's atoms left on their sites": 9.11}, "the relaxed defect, in r²SCAN": {"nearest atoms' distances from it, Å (and those of their sites in the perfect crystal)": ["2 Ru at 2.35 (2.30)", "4 Ru at 2.54 (2.54)", "2 Ru at 2.80 (2.75)"], "largest move of a host atom, Å": 0.06, "distance from the site's middle, Å": 0.49, "swelling of the crystal at a fixed number of sites, Å³, from the stress": 1.5, "Bader charge, e": -0.56}, "search": {"starts": 2, "of which ended in this form": 2}}], "where it sits": {"about": "Each place's energy over the lowest one's, in eV, with any host atom that it replaces returned to the crystal. Vibrations are left out, and this doesn't say how much dissolves.", "between the sites": {"r²SCAN": 1.99, "PBEsol": 2.14, "RPBE": 1.8}, "on the Ru site": {"r²SCAN": 0.0, "PBEsol": 0.0, "RPBE": 0.0}}, "series": ["The resistivity of S between the sites in conductors for wiring", "The resistivity of foreign atoms between the sites of Ru", "The resistivity of S in place of an atom in conductors for wiring", "The resistivity of foreign atoms on the Ru site of Ru"], "structures, in r²SCAN": {"crystal": {"primitive vectors, Å": [[2.7045, 0.0, 0.0], [-1.3523, 2.3422, 0.0], [0.0, 0.0, 4.2635]], "atoms, Å": ["Ru 0 1.5615 1.0659", "Ru 1.3523 0.7807 3.1976"], "supercell, in primitive vectors": [[3, -3, 0], [-3, -6, 0], [0, 0, -4]]}, "S between the sites": {"place in the crystal, Å": [0.0, 0.0, 0.0], "nearest atoms, from there": ["S 0 0 0", "Ru 1.544 -0.891 1.168", "Ru 1.544 0.891 -1.168", "Ru 0 1.782 1.168", "Ru 0 -1.782 -1.168", "Ru -1.544 -0.891 1.168", "Ru -1.544 0.891 -1.168", "Ru 2.753 1.589 1.09", "Ru 0 -3.179 1.09", "Ru 0 3.179 -1.09", "Ru 2.753 -1.589 -1.09", "Ru -2.753 -1.589 -1.09", "Ru -2.753 1.589 1.09", "Ru 1.366 -0.789 -3.235", "Ru 0 1.577 -3.235", "Ru 1.366 0.789 3.235", "Ru -1.366 -0.789 -3.235", "Ru 0 -1.577 3.235", "Ru -1.366 0.789 3.235"]}, "S on the Ru site": {"place in the crystal, Å": [0.0, 1.561, 1.066], "nearest atoms, from there": ["S -0.421 0.243 0", "Ru 0.008 1.555 -2.131", "Ru 0.008 1.555 2.131", "Ru -1.343 -0.785 -2.131", "Ru -1.343 -0.785 2.131", "Ru 1.366 -0.789 -2.154", "Ru 1.366 -0.789 2.154", "Ru 2.733 -0.006 0", "Ru 1.372 -2.364 0", "Ru 1.4 2.376 0", "Ru -1.357 -2.401 0", "Ru -1.385 2.39 0", "Ru -2.762 0.004 0", "Ru 2.706 1.552 -2.13", "Ru 2.706 1.552 2.13", "Ru 0.008 -3.119 -2.13", "Ru 0.008 -3.119 2.13", "Ru -2.71 1.565 -2.147", "Ru -2.71 1.565 2.147", "Ru 0.004 -0.002 4.249", "Ru 0.004 -0.002 -4.249"]}}, "run_times": ["r²SCAN relaxation of the perfect crystal in our DFT code (2 atoms): 9 s on 8 vCPUs (AMD EPYC).", "r²SCAN relaxations from several starts, without symmetry, in our DFT code, 2 runs (72 to 73 atoms): 2,187 to 2,349 s each on 16 vCPUs (AMD EPYC).", "r²SCAN search for lower electronic states in our DFT code, 2 runs (72 to 73 atoms): 1,216 to 1,404 s each on 16 vCPUs (AMD EPYC).", "PBEsol stresses of the perfect crystal, for its volume, in our DFT code (2 atoms): 14 s on 8 vCPUs (AMD EPYC).", "PBEsol search for lower electronic states in our DFT code, 2 runs (72 to 73 atoms): 217 to 583 s each on 16 vCPUs (AMD EPYC).", "RPBE stresses of the perfect crystal, for its volume, in our DFT code (2 atoms): 15 s on 8 vCPUs (AMD EPYC).", "RPBE search for lower electronic states in our DFT code, 2 runs (72 to 73 atoms): 294 to 687 s each on 16 vCPUs (AMD EPYC).", "r²SCAN relaxation in our DFT code, 2 runs (216 to 217 atoms): 407 to 602 s each on 16 vCPUs (AMD EPYC).", "r²SCAN residual resistivity in our DFT code, 4 runs (72 to 217 atoms): 115 to 607 s each on 16 vCPUs (AMD EPYC).", "PBEsol residual resistivity in our DFT code (217 atoms): 315 s on 16 vCPUs (AMD EPYC).", "RPBE residual resistivity in our DFT code, 2 runs (216 to 217 atoms): 393 to 557 s each on 16 vCPUs (AMD EPYC).", "LAK stresses of the perfect crystal, for its volume, in our DFT code (2 atoms): 19 s on 8 vCPUs (AMD EPYC).", "LAK residual resistivity in our DFT code, 2 runs (216 to 217 atoms): 502 to 903 s each on 16 vCPUs (AMD EPYC).", "r²SCAN single point on the perfect supercell in our DFT code, 2 runs (72 to 216 atoms): 18 to 37 s each on 16 vCPUs (AMD EPYC).", "PBEsol single point on the perfect supercell in our DFT code (216 atoms): 38 s on 16 vCPUs (AMD EPYC).", "RPBE single point on the perfect supercell in our DFT code (216 atoms): 33 s on 16 vCPUs (AMD EPYC).", "r²SCAN stresses of the perfect crystal, for its volume, in our DFT code (2 atoms): 17 s on 8 vCPUs (AMD EPYC).", "r²SCAN relaxation in our DFT code, in which at least one calculation stopped for want of memory: 387 s on 16 vCPUs (AMD EPYC).", "r²SCAN relaxation in our DFT code (216 atoms): 39 s on one H200.", "r²SCAN residual resistivity in our DFT code, in which at least one calculation stopped for want of memory: 539 s on 16 vCPUs (AMD EPYC).", "r²SCAN residual resistivity in our DFT code (216 atoms): 27 s on one H200.", "PBEsol residual resistivity in our DFT code, in which at least one calculation stopped for want of memory: 366 s on 16 vCPUs (AMD EPYC).", "PBEsol residual resistivity in our DFT code (216 atoms): 33 s on one H200."]}